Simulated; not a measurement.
{"formula": "TaNb5Te12", "space_group": "C2/m", "property": "magnetic ground state among collinear orders", "method": {"name": "r²SCAN+rVV10", "program": "dft", "known_error": "On metals with no moment on V to Ni or in an f shell in our tests, it told rightly whether a magnet has a net moment or is an antiferromagnet in 4 of 7, gave moments to 7 of 18 that have no magnetic order, and made weak magnets' moments several times too large. Its competing phases and elements may have used any of our builds. Put on one zero, their energies agreed within 0.13 meV per atom in nine of ten, but about one magnetic run in fifty ended in another state."}, "notes": ["The moments are spins alone, and a site's is that within a sphere whose radius is about 0.4 of its atom's shortest bond.", "A label such as Nb1 counts that element's sites, in the structure's order.", "The values with spin–orbit coupling rest on a further run, with no atom moved and the spins started along c. All the others leave it out.", "The polarisation is averaged over about 0.1 eV."], "caution": "Some of these results are doubtful; see the notes after them.", "structure": {"cell": {"a": 6.393, "b": 11.056, "c": 14.142, "beta": 98.7}, "sites": [["Ta", "2a", 0, 0, 0], ["Nb", "2d", 0, 0.5, 0.5], ["Nb", "4g", 0, 0.3333, 0], ["Nb", "4h", 0, 0.1666, 0.5], ["Te", "4i", 0.2104, 0, 0.6302], ["Te", "4i", 0.3751, 0, 0.1297], ["Te", "8j", 0.1226, 0.1659, 0.8702], ["Te", "8j", 0.2104, 0.3333, 0.6302]], "relaxed_in": "r²SCAN+rVV10", "starting_structure": "a calculated one from the Alexandria database"}, "values": {"magnetic_order": "ferrimagnetic", "kind_of_order_is_decided_in_this_method": false, "net_moment_μB_per_formula_unit": 0.02, "magnetisation_T": 0.001, "site_moments_μB": {"Ta": 0.09, "Nb1": -0.23, "Nb2": 0.31, "Nb3": -0.24}, "spin_polarisation_at_fermi_level_percent": 2, "with_spin_orbit": {"sizes_of_spin_moments_μB": {"Nb": {"from": 0.22, "to": 0.33}}, "net_spin_moment_μB_per_formula_unit": 0.17}, "without_it_on_the_same_k_points": {"sizes_of_spin_moments_μB": {"Nb": {"from": 0.21, "to": 0.33}}, "net_spin_moment_μB_per_formula_unit": 0.21}, "list_of_orders": [{"order": "parallel spins (0.2 μB on only 2/5 of the Nb)", "energy_meV_per_magnetic_atom": -0.1}, {"order": "the ground state's order (spins opposed in all of the Nb2–Nb3 pairs at 7.30 Å)", "energy_meV_per_magnetic_atom": 0}, {"order": "no moments", "energy_meV_per_magnetic_atom": 1.2}, {"order": "spins opposed in half of the Nb2–Nb3 pairs at 7.30 Å", "energy_meV_per_magnetic_atom": 1.3}]}, "ground_state": {"method": "r²SCAN+rVV10", "program": "dft", "energy_above_hull_meV_per_atom": 36}, "notes_on_the_results": {"notes": ["By their coarse meshes of k-points, the list's energies can be several meV off.", "The magnetic order is undecided, since the lowest states are too close to rank with confidence. One of them has a net moment of 0.5 μB per formula unit, and the values are for another. Spins are parallel out to 6.39 Å, and opposed in all of the Nb2–Nb3 pairs at 7.31 Å and in all of the Nb1–Nb2 pairs at 7.31 Å. DFT often gives a metal weak moments that the real one lacks, so this one's may not be real.", "This is the lowest state found from 34 collinear starts. The list's distances and energies, per Nb, are from rougher runs with fewer k-points, on the structure relaxed from parallel spins. The differences below zero are too small for those runs to tell, and the lowest had no final run. Some spins of a parallel start turned over by themselves, so there is no relaxed parallel state to compare with."]}}